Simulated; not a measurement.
{"property": "migration barrier of a dopant or an impurity", "host": "SnO", "host_structure": "tetragonal", "guest": "He", "defect": "interstitial He", "charge": 0, "unpaired_electrons": 0, "choice_of_charge": "Only this charge was tried. It needn't be the stable one at a given Fermi level.", "definition": "The highest point of the lowest path that was found on which the guest can travel without end in at least one direction, counted from the defect's lowest form (a form is a relaxed local minimum), at a fixed charge and spin. As for diffusion in equilibrium, the path needn't pass through that form, though a guest that starts there has to get out of it first. The guest may take a host atom's site while that atom stays beside it (within 3.3 Å for the lowest form, unless the path has a lower one, and about 4.7 Å on the way, or 0.3 Å more in the larger cell). It leaves out the energy to form the defect, and any trapping at others.", "method": "Plane-wave PAW DFT in our DFT code, on the host's r²SCAN lattice, with the supercell fixed and all atoms free. Forms were relaxed from many starts and joined by climbing-image elastic bands, in r²SCAN at 420 eV, in 64 sites with one mean-value k-point. The search then went on from its low forms and hops in 216 sites with one mean-value k-point. In all it took 56 relaxations and 23 bands in r²SCAN. r²SCAN's barrier is from single points on the deciding structures, at 520 eV with 2×2×2 k-points. HSE06's adds to each of those the change from r²SCAN to HSE06 in the 64-site cell, where both relaxed the forms and the bands. HSE06 had no search of its own. The barrier has no spin polarisation. Single points at 420 eV, with the searches' k-points, then tested the lowest form and the highest saddle against r²SCAN's triplet and, if that lay under 2.5 eV above, against a start with opposite spins. Warnings about magnetism can come from those. There is no zero-point, thermal, spin–orbit or added dispersion term.", "known_errors": "Against measured barriers of interstitials, r²SCAN missed 13 in covalent semiconductors, mostly silicon, by 0.11 eV on average (at worst 0.75 too low); 5 of H, Li and He in TiO₂, SnO₂ and In₂O₃ by 0.42 eV on average (at worst 1.15 too low); and 10 loosely measured ones, most in nitrides, by 0.43 eV on average (at worst 1.15 too low). HSE06 did about as well. None was of a halogen or in HfO₂, ZrO₂ or Al₂O₃, and a measured barrier can include trapping or be along a harder direction. The search can miss a lower form or path. A second one, with other random starts and twice the effort, moved 3 of 97 barriers by over 0.1 eV. VASP, on the same structures, came within 0.02 eV of 18 r²SCAN barriers of closed-shell defects in hosts with a gap, on average, and 0.11 at worst.", "migration_barrier_eV": {"r2SCAN": 0.54, "HSE06": 0.49}, "r2SCAN_barrier_is_for_travel": "within the (0 0 1) plane", "directions": {"about": "These are r²SCAN's as relaxed, and those by extent count from form A. Directions and planes are in the conventional cell, and stand for their equivalents, which together may span more dimensions than one path does. All but the lowest had a lighter search, and so are upper bounds.", "r2SCAN_barriers_by_extent_of_travel_eV": {"within the (0 0 1) plane": 0.54, "in all three dimensions": 1.79}}, "path": {"about": "Structures and energies here are r²SCAN's as relaxed, before the final single points, and energies count from form A. A letter stands for all of a form's copies by symmetry, and a hop may be taken either way. Up to five of the lowest forms are listed, with those on the path. Other atoms than those named may lie well off their sites.", "forms": {"A": {"r2SCAN_energy_eV": 0.0, "is": "He between the sites. Nearest to the guest are 4 O at 2.39 Å and 6 Sn at 2.58 to 2.72 Å."}, "B": {"r2SCAN_energy_eV": 0.45, "is": "He between the sites. Nearest to the guest are 2 O at 2.47 Å and 4 Sn at 2.51 Å."}}, "hops": [{"hop": 1, "between": ["A", "B"], "largest_moves": "He by 2.2 Å", "r2SCAN_energies_along_it_eV": [0.0, 0.07, 0.35, 0.54, 0.48, 0.45], "is_the_highest": true}], "a_sequence_of_hops_that_repeats": [1, 1], "at_the_highest_saddle": "Nearest to the guest are 1 O at 2.29 Å and 3 Sn at 2.44 to 2.48 Å."}, "r2SCAN_as_relaxed_by_sites_in_the_supercell_eV": {"64": 0.52, "216": 0.54, "64, for the larger cell's form and saddle": 0.52}, "structures": {"about": "The cells are the host's r²SCAN ones. The atoms are those within 4.5 Å of the guest, in Å from it, as r²SCAN relaxed them. The saddle needn't lie beside the lowest form.", "space_group": "P4/nmm (129)", "conventional_cell_ang": [[3.808, 0.0, 0.0], [0.0, 3.808, 0.0], [0.0, 0.0, 4.94]], "supercell_ang": [[-11.423, 11.423, 0.0], [-11.423, -11.423, 0.0], [11.423, 0.0, 14.819]], "lowest_form": ["He 0.00 0.00 0.00", "O 0.00 1.92 -1.42", "O -1.92 0.00 -1.42", "O 1.92 0.00 -1.42", "O 0.00 -1.92 -1.42", "Sn 0.00 0.00 -2.58", "Sn -1.91 -1.91 -0.25", "Sn -1.91 1.91 -0.25", "Sn 1.91 -1.91 -0.25", "Sn 0.00 0.00 2.72", "Sn 1.91 1.91 -0.25", "O 1.92 0.00 3.82", "O 0.00 1.92 3.82", "O 0.00 -1.92 3.82", "O -1.92 0.00 3.82", "O 3.81 -1.91 -1.36", "O -1.91 -3.82 -1.36", "O -3.82 -1.91 -1.36", "O 1.91 3.81 -1.36", "O -3.82 1.91 -1.36", "O 1.91 -3.82 -1.36", "O -1.91 3.82 -1.36", "O 3.82 1.91 -1.36"], "highest_saddle": ["He 0.00 0.00 0.00", "O 0.00 0.77 2.15", "Sn 2.05 0.78 1.08", "Sn -2.05 0.78 1.08", "Sn 0.00 -1.52 -1.96", "O 0.00 0.56 -2.87", "Sn 0.00 2.50 -1.73", "O 1.92 -1.16 2.14", "O -1.92 -1.16 2.13", "Sn 0.00 -1.15 3.26", "O 0.00 -3.06 2.11", "Sn 1.89 -3.08 0.95", "Sn -1.90 -3.08 0.95", "O 1.92 -1.37 -3.04", "O -1.92 -1.37 -3.04", "O 1.99 2.62 2.26", "O -1.99 2.62 2.26", "Sn 0.00 2.58 3.34", "O 1.87 2.52 -2.89", "O -1.87 2.52 -2.89", "Sn 3.77 -1.31 -1.78", "Sn -3.77 -1.31 -1.78"]}, "warnings_in_any_run_including_those_set_aside": {"cutoff_below_recommended": "The cutoff of 420 eV is below the recommended 700 eV.", "neb_end_point": "The last end point is at least 0.419 eV higher than another geometry on the same side of the energy maximum, so the barrier from this end point is underestimated.", "lost_moment": "An atom or the cell lost its initial magnetic moment."}, "run_times": ["a first look at one charge, with several r²SCAN relaxations side by side, in our DFT code (65 atoms): 164 s on 16 vCPUs (AMD EPYC).", "a stretch of the search, which is many r²SCAN relaxations and elastic bands, in our DFT code, 2 runs (65 to 217 atoms): 1,310 to 3,592 s each on 16 vCPUs (AMD EPYC).", "r²SCAN single point, in our DFT code, 2 runs (65 atoms): 11 to 29 s each on 16 vCPUs (AMD EPYC).", "r²SCAN single point, at the higher cutoff and on the finer mesh, in our DFT code, 2 runs (217 atoms): 363 to 391 s each on 16 vCPUs (AMD EPYC).", "relaxations in r²SCAN and then in HSE06, in our DFT code (65 atoms): 165 s on 16 vCPUs (AMD EPYC).", "elastic bands in r²SCAN and then in HSE06, with their ends' relaxations, in our DFT code (65 atoms): 472 s on 16 vCPUs (AMD EPYC).", "HSE06 single point, in our DFT code (65 atoms): 172 s on 16 vCPUs (AMD EPYC).", "r²SCAN single points that test a closed shell against spin-polarised states, in our DFT code (217 atoms): 656 s on 16 vCPUs (AMD EPYC).", "r²SCAN and HSE06 single points that test a closed shell against spin-polarised states, in our DFT code, 2 runs (65 atoms): 797 to 1,502 s each on 16 vCPUs (AMD EPYC, Intel Xeon)."]}